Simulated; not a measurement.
{"material": "amorphous SiO₂/largely crystalline HfO₂ with an oxide layer of 50% Al and 50% Mg", "family": "dipole layers between amorphous silica and largely crystalline hafnia", "design": {"dopant": "Al", "codopant": "Mg", "share": 50}, "added_cations_1e14_per_cm2": {"Al": 3.63, "Mg": 3.63}, "method": "Learned potentials made this structure. NEP89 quenched the two films, and PET-MAD relaxed them, and then, with every mass set to 25 u, melted the middle of the stack at 5000 K, held it at 3200 K for 4.5 ps, cooled it to 1400 K in 9 ps and then to 100 K, and relaxed it. r²SCAN at 500 eV (PAW, Γ point, dipole correction) then relaxed it for up to 12 steps, towards 0.12 eV/Å. Atoms tagged 0 stayed where the potentials put them, and those tagged 2 moved as one body. The undoped stacks' and crystalline oxides' values were calculated beforehand in the DFT code, with the same PAW files. A threshold shift is the vacuum step of a blank, which is the same stack with a layer of HfO₂, less this stack's.", "check_against_measurements": "This method missed its check: for six elements, differences between mean shifts were 0.32 V off, where 0.25 was allowed and predicting no change gives 0.44. That supports a large change's direction, and not its size. The other quantities are unchecked. Measured with Al alone, in other stacks: +40 mV for each 10¹⁴/cm² (Suarez-Segovia et al., IEEE Electron Device Letters), and +0.12 V for 0.56 nm of its oxide (Zheng et al., IEEE Transactions on Electron Devices, 2022).", "limits": "There is no silicon channel, gate metal or fixed charge, and the layer was put at the interface by hand. The potentials have no explicit long-range electrostatics. PET-MAD's energies favour large dipoles more than r²SCAN's do, so it probably exaggerates differences between layers. The slab's free faces can set its gap. The melt's height is fixed by an assumed volume for each oxide, which the added thickness mostly repeats.", "note": "This is one small glass. Its step scatters from glass to glass by 0.6 to 1.2 V, depending on the layer, so only the mean of many is a prediction. A state's shares are as the DFT code divides it among the atoms, and another division would give other shares.", "zero_of_the_shifts": "The blank only adds HfO₂ to HfO₂, which should shift nothing, yet its vacuum step lies 0.26 ± 0.05 V from that of the stack with no layer, for an unknown cause. So the zero of these shifts is unsure by about that much, and those from the blank were mostly more negative than the measured ones.", "threshold_shift_of_all_cells_V": {"mean": -0.264, "standard_error": 0.083, "cells": 128, "mean_from_the_stack_with_no_layer": 0.0}, "r2SCAN": {"vacuum_step_hafnia_less_silica_eV": -0.123, "slab_gap_eV": 3.925, "highest_filled_state_shares": {"Si": 0.0, "O": 0.94, "Hf": 0.04, "Al": 0.0, "Mg": 0.01}, "lowest_empty_state_shares": {"Si": 0.11, "O": 0.64, "Hf": 0.13, "Al": 0.02, "Mg": 0.11}, "threshold_shift_V": -1.729, "largest_force_left_eV_per_angstrom": 0.058, "dopants": {"Al": {"effective_coordination_number": 3.88, "oxygen_bond_angstrom": 1.754, "share_of_its_oxygens_on_Si": 0.31, "share_of_its_oxygens_on_Hf": 0.54}, "Mg": {"effective_coordination_number": 4.59, "oxygen_bond_angstrom": 2.094, "share_of_its_oxygens_on_Si": 0.37, "share_of_its_oxygens_on_Hf": 0.63}}, "Si_O_Si_bridges": 43, "oxygens_on_one_Si": 10, "O_O_bonds": 0}, "structure_from_the_learned_potentials": {"cell_angstrom": [10.5, 10.5, 28.0], "elements": "Si Si Si O O O O O Si O O O O O O O O O Si O Si O O O Si O O O O O Si O Si O O Si Si O Si Si Si O O O Si O O O Si O O Si O Si Si O O O O O O O O Si O O O Si Si O Si Si Hf O O Hf Hf O Hf O O O O O O Hf O Hf O Hf Hf O O Hf Hf O O O O Hf O O Hf O O O O Hf Hf Hf O Hf O O O O O Hf O O O O O Hf O Hf Hf O Hf O O O Hf O Hf O O O O O Hf O O O Al O Mg O O O O Al O O Mg Al O Al O O Mg Mg", "tags": "101000110010010110110100101010110101100011110110011011010001100101011000122122212221121222221212122211121121112211112121112121221111222221211121111111111111111111", "positions_angstrom": [[5.584, 9.474, 10.432], [5.356, 6.507, 5.719], [5.658, 1.431, 8.963], [4.18, 5.397, 5.558], [1.628, 4.806, 5.486], [1.114, 8.47, 7.653], [4.806, 3.71, 12.444], [1.72, 5.759, 10.134], [8.049, 5.33, 5.93], [6.78, 2.412, 8.383], [0.748, 2.246, 12.794], [6.089, 2.103, 5.866], [2.906, 4.525, 7.782], [3.26, 1.729, 12.009], [0.042, 10.028, 5.854], [9.106, 3.464, 11.688], [4.013, 9.966, 10.568], [6.75, 5.894, 5.125], [2.27, 4.459, 9.244], [6.244, 9.259, 11.878], [1.043, 8.726, 6.06], [5.435, 8.025, 9.7], [2.514, 9.02, 5.501], [9.442, 9.755, 8.187], [0.769, 1.831, 9.275], [4.476, 9.098, 7.405], [4.08, 7.82, 12.308], [7.927, 3.803, 6.439], [1.955, 10.017, 12.087], [8.487, 1.21, 6.636], [8.743, 4.91, 11.1], [10.198, 1.499, 10.431], [0.017, 8.71, 8.81], [1.411, 7.573, 11.776], [3.513, 2.834, 5.845], [9.899, 2.098, 11.936], [9.169, 10.349, 13.64], [0.571, 7.324, 5.4], [4.574, 1.642, 6.218], [4.758, 7.742, 8.239], [2.822, 0.427, 11.04], [1.045, 3.415, 9.278], [6.295, 0.0, 9.418], [6.331, 7.132, 13.598], [0.358, 5.767, 5.839], [2.149, 1.068, 9.744], [0.61, 9.334, 10.143], [5.62, 6.753, 7.301], [9.351, 6.058, 8.365], [9.944, 9.228, 12.648], [8.901, 4.97, 9.475], [4.083, 9.208, 5.824], [3.415, 3.914, 10.25], [1.016, 5.976, 11.631], [9.804, 0.37, 7.058], [9.714, 7.382, 9.21], [4.896, 7.964, 5.099], [0.142, 5.61, 7.46], [4.504, 1.344, 7.823], [8.855, 1.089, 12.649], [9.931, 5.883, 11.687], [0.369, 1.413, 7.762], [4.37, 0.25, 5.4], [4.188, 2.941, 11.238], [9.456, 5.36, 5.104], [1.866, 5.183, 12.715], [3.315, 7.041, 8.405], [0.694, 9.03, 11.714], [5.448, 8.368, 13.029], [8.207, 6.273, 7.251], [3.06, 4.377, 6.158], [7.349, 2.369, 6.847], [5.944, 5.165, 13.1], [9.91, 5.168, 22.844], [6.414, 7.975, 22.9], [8.174, 1.271, 18.309], [1.164, 9.126, 22.469], [9.912, 10.418, 22.846], [8.161, 3.875, 22.473], [6.742, 8.186, 16.016], [1.162, 7.656, 21.078], [1.16, 5.132, 20.886], [2.911, 5.168, 22.84], [2.397, 0.394, 14.46], [4.405, 5.681, 14.54], [2.912, 1.292, 21.37], [2.868, 1.343, 19.216], [8.164, 9.125, 22.473], [6.409, 2.725, 22.901], [6.411, 1.289, 21.375], [1.161, 3.876, 22.468], [8.159, 2.404, 21.087], [8.886, 2.443, 16.577], [2.913, 6.542, 21.37], [8.264, 5.167, 18.752], [4.67, 10.381, 20.888], [6.352, 0.961, 19.198], [2.913, 7.978, 22.896], [4.667, 5.132, 20.888], [4.662, 3.876, 22.47], [3.07, 6.184, 19.294], [7.49, 3.275, 18.446], [1.374, 0.132, 18.677], [8.163, 7.655, 21.084], [1.214, 9.492, 16.838], [9.845, 6.411, 19.272], [8.161, 5.129, 20.89], [6.928, 3.314, 16.369], [2.352, 5.338, 14.625], [4.752, 5.123, 18.686], [4.664, 7.656, 21.082], [9.91, 1.29, 21.373], [10.068, 4.188, 18.252], [7.435, 5.445, 16.92], [9.975, 0.981, 19.139], [6.416, 6.037, 19.276], [8.161, 10.38, 20.89], [5.776, 10.209, 15.986], [6.411, 5.166, 22.847], [10.176, 0.261, 14.81], [0.582, 4.792, 15.411], [6.382, 1.605, 15.639], [1.16, 10.381, 20.886], [0.271, 3.312, 16.647], [9.915, 7.977, 22.896], [4.51, 0.065, 18.761], [4.666, 9.126, 22.471], [1.16, 2.405, 21.079], [1.166, 5.489, 18.713], [2.712, 3.205, 14.802], [1.573, 6.895, 17.398], [2.096, 4.019, 17.651], [6.413, 6.539, 21.374], [4.662, 2.406, 21.081], [9.911, 6.541, 21.372], [6.412, 10.416, 22.849], [2.913, 10.418, 22.839], [4.598, 6.421, 17.181], [2.91, 2.728, 22.894], [5.011, 9.101, 17.572], [6.035, 6.408, 15.817], [2.809, 9.301, 18.985], [9.912, 2.727, 22.898], [7.802, 10.255, 17.052], [8.327, 8.942, 15.923], [9.635, 7.888, 15.975], [2.937, 8.946, 13.863], [5.06, 3.696, 17.288], [1.936, 7.477, 14.787], [4.893, 9.323, 14.258], [7.894, 9.703, 14.344], [0.818, 7.845, 16.165], [7.285, 5.3, 11.61], [6.81, 4.539, 14.694], [3.374, 2.627, 16.753], [1.15, 0.278, 15.671], [1.312, 1.54, 16.892], [2.252, 1.971, 13.654], [4.28, 0.858, 16.89], [5.164, 2.038, 10.364], [3.221, 7.372, 10.438], [3.359, 7.777, 17.929]]}, "structure_after_r2SCAN": {"cell_angstrom": [10.5, 10.5, 28.0], "elements": "Si Si Si O O O O O Si O O O O O O O O O Si O Si O O O Si O O O O O Si O Si O O Si Si O Si Si Si O O O Si O O O Si O O Si O Si Si O O O O O O O O Si O O O Si Si O Si Si Hf O O Hf Hf O Hf O O O O O O Hf O Hf O Hf Hf O O Hf Hf O O O O Hf O O Hf O O O O Hf Hf Hf O Hf O O O O O Hf O O O O O Hf O Hf Hf O Hf O O O Hf O Hf O O O O O Hf O O O Al O Mg O O O O Al O O Mg Al O Al O O Mg Mg", "tags": "101000110010010110110100101010110101100011110110011011010001100101011000122122212221121222221212122211121121112211112121112121221111222221211121111111111111111111", "positions_angstrom": [[5.612, 9.477, 10.403], [5.356, 6.507, 5.719], [5.675, 1.409, 8.954], [4.18, 5.397, 5.558], [1.628, 4.806, 5.486], [1.114, 8.47, 7.653], [4.871, 3.725, 12.398], [1.769, 5.73, 10.144], [8.049, 5.33, 5.93], [6.78, 2.412, 8.383], [0.811, 2.249, 12.696], [6.089, 2.103, 5.866], [2.906, 4.525, 7.782], [3.311, 1.719, 11.979], [0.042, 10.028, 5.854], [9.104, 3.446, 11.666], [4.052, 10.0, 10.509], [6.75, 5.894, 5.125], [2.287, 4.432, 9.25], [6.287, 9.291, 11.841], [1.043, 8.726, 6.06], [5.448, 8.017, 9.691], [2.514, 9.02, 5.501], [9.442, 9.755, 8.187], [0.765, 1.83, 9.273], [4.476, 9.098, 7.405], [4.136, 7.853, 12.284], [7.927, 3.803, 6.439], [2.007, 10.006, 12.043], [8.487, 1.21, 6.636], [8.772, 4.901, 11.088], [10.17, 1.485, 10.394], [0.017, 8.71, 8.81], [1.448, 7.563, 11.74], [3.513, 2.834, 5.845], [9.92, 2.092, 11.906], [9.263, 10.362, 13.653], [0.571, 7.324, 5.4], [4.574, 1.642, 6.218], [4.758, 7.742, 8.239], [2.853, 0.433, 11.006], [1.042, 3.415, 9.278], [6.328, -0.026, 9.358], [6.398, 7.144, 13.544], [0.358, 5.767, 5.839], [2.146, 1.066, 9.725], [0.613, 9.332, 10.136], [5.62, 6.753, 7.301], [9.351, 6.058, 8.365], [10.012, 9.229, 12.658], [8.92, 4.955, 9.459], [4.083, 9.208, 5.824], [3.446, 3.854, 10.213], [1.066, 5.96, 11.64], [9.804, 0.37, 7.058], [9.712, 7.382, 9.202], [4.896, 7.964, 5.099], [0.142, 5.61, 7.46], [4.504, 1.344, 7.823], [8.91, 1.088, 12.662], [9.984, 5.843, 11.673], [0.369, 1.413, 7.762], [4.37, 0.25, 5.4], [4.244, 2.924, 11.223], [9.456, 5.36, 5.104], [1.943, 5.208, 12.725], [3.315, 7.041, 8.405], [0.738, 9.021, 11.701], [5.518, 8.384, 13.002], [8.207, 6.273, 7.251], [3.06, 4.377, 6.158], [7.349, 2.369, 6.847], [5.998, 5.172, 13.095], [10.097, 5.125, 22.803], [6.6, 7.932, 22.858], [8.34, 1.256, 18.292], [1.35, 9.083, 22.427], [10.099, 10.375, 22.804], [8.348, 3.832, 22.432], [6.871, 8.16, 15.976], [1.349, 7.613, 21.036], [1.347, 5.089, 20.845], [3.098, 5.125, 22.798], [2.482, 0.405, 14.398], [4.498, 5.673, 14.531], [3.099, 1.249, 21.328], [3.038, 1.327, 19.173], [8.351, 9.082, 22.431], [6.596, 2.682, 22.859], [6.598, 1.246, 21.334], [1.348, 3.833, 22.426], [8.346, 2.361, 21.045], [9.048, 2.434, 16.532], [3.1, 6.499, 21.328], [8.441, 5.139, 18.716], [4.857, 10.338, 20.846], [6.522, 0.953, 19.155], [3.1, 7.935, 22.854], [4.854, 5.089, 20.847], [4.849, 3.833, 22.429], [3.248, 6.154, 19.25], [7.662, 3.257, 18.402], [1.546, 0.116, 18.656], [8.349, 7.612, 21.042], [1.368, 9.479, 16.798], [10.028, 6.388, 19.214], [8.348, 5.086, 20.848], [7.104, 3.303, 16.315], [2.433, 5.36, 14.642], [4.936, 5.104, 18.662], [4.851, 7.613, 21.04], [10.096, 1.247, 21.331], [10.254, 4.152, 18.238], [7.61, 5.431, 16.871], [10.148, 0.962, 19.096], [6.599, 6.015, 19.232], [8.348, 10.337, 20.849], [5.933, 10.227, 15.942], [6.598, 5.123, 22.805], [10.301, 0.288, 14.787], [0.664, 4.821, 15.398], [6.535, 1.616, 15.566], [1.347, 10.338, 20.844], [0.425, 3.302, 16.618], [10.102, 7.934, 22.854], [4.682, 0.057, 18.724], [4.852, 9.083, 22.429], [1.346, 2.362, 21.037], [1.342, 5.47, 18.677], [2.768, 3.21, 14.743], [1.753, 6.865, 17.331], [2.266, 4.023, 17.558], [6.6, 6.496, 21.332], [4.849, 2.363, 21.039], [10.098, 6.498, 21.33], [6.599, 10.373, 22.807], [3.1, 10.375, 22.797], [4.784, 6.418, 17.172], [3.097, 2.685, 22.852], [5.186, 9.103, 17.534], [6.186, 6.384, 15.797], [2.984, 9.288, 18.939], [10.099, 2.684, 22.856], [7.939, 10.251, 17.021], [8.446, 8.92, 15.923], [9.776, 7.9, 15.949], [3.024, 8.975, 13.843], [5.234, 3.697, 17.232], [2.037, 7.487, 14.741], [4.985, 9.337, 14.232], [7.993, 9.711, 14.358], [0.955, 7.841, 16.148], [7.32, 5.327, 11.577], [6.928, 4.536, 14.639], [3.533, 2.626, 16.697], [1.276, 0.276, 15.653], [1.47, 1.534, 16.858], [2.292, 1.978, 13.606], [4.441, 0.857, 16.844], [5.222, 2.01, 10.366], [3.271, 7.337, 10.464], [3.538, 7.767, 17.898]]}, "run_times": ["melt and quench of 2 cells with the learned potential PET-MAD, 64 runs (162 atoms): 2,383 to 5,736 s each on 4 vCPUs (AMD EPYC, Intel Xeon).", "r²SCAN relaxation, 128 runs (162 atoms): 90 to 1,083 s each on 16 vCPUs (AMD EPYC, Intel Xeon).", "HSE06 single point, 4 runs (162 atoms): 473 to 665 s each on 16 vCPUs (AMD EPYC, Intel Xeon)."]}